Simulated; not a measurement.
{"formula": "Hf5TiRu4", "space_group": "P4/mmm", "property": "orbital make-up of the electronic states", "method": {"name": "r²SCAN, with Löwdin's projections of the states", "program": "our DFT code", "known_error": "In our tests on 61 crystals, our DFT code and VASP agreed within 0.05 eV on a centre and 1 point on a share nine times in ten, but another choice of orbitals often changes a share by 10 to 60% of itself, and typically moves a centre by 0.1 eV, or by 0.3 for an early metal's d and 0.7 for a metal's p."}, "notes": ["Our DFT code projects the states on free atoms' orbitals, made orthogonal by Löwdin's method, and our own script averages over energy, so counts and shares are approximate.", "A shell's centre is the mean energy of the middle 80% of its filled states, over all its element's atoms, and its marks are the means around their 10% and 90% points. Its count includes its share of the bonds, so a formally empty shell has one too.", "Energies are from the Fermi level, and states are counted down to −12 eV, or −17 for Hf 5d and Ti 3d. A shell may have gaps between its marks, so its centre is a mean and needn't be a level. Weight in a distant band can pull a mark far out, and the centre too.", "Densities of states are of both spins, and are converged to about 5%, except beside narrow peaks and in dips. Those at the Fermi level are averaged over about 0.1 eV, so beside a steep edge they take in its tail.", "The rest of the states lies in shells that aren't named, such as most elements' outer s, or in no orbital, as between the atoms. Most metals' empty p shells aren't projected on, so their neighbours' counts and shares take in part of that weight.", "These states are calculated without spin–orbit coupling, which would split Hf 5d.", "The remaining notes are on the crystal's structure and ground state.", "r²SCAN can give a metal moments that are too large, or that the real one lacks, and can choose the wrong order."], "values": {"filled_shells": {"Hf 5d": {"electrons_per_atom": 2.9, "centre_eV": -2.63, "lower_mark_eV": -4.5, "upper_mark_eV": -0.7}, "Ti 3d": {"electrons_per_atom": 2.9, "centre_eV": -1.06, "lower_mark_eV": -2.7, "upper_mark_eV": -0.3}, "Ru 4d": {"electrons_per_atom": 7.4, "centre_eV": -2.79, "lower_mark_eV": -4.3, "upper_mark_eV": -1.5}}, "states_at_the_fermi_level_per_eV_per_atom": 0.48, "mean_states_per_eV_per_atom_in_ranges_from_the_fermi_level": {"−1.5 to 0 eV": 0.69, "−0.3 to 0 eV": 0.39, "0 to 0.3 eV": 0.35, "0 to 1.5 eV": 0.74}, "shares_at_the_fermi_level_percent": {"Hf 5d": 43, "Ti 3d": 24, "Ru 4d": 14, "the rest": 19}, "states_at_the_fermi_level_per_eV_per_atom_of_its_element": {"Hf 5d": 0.41, "Ti 3d": 1.15, "Ru 4d": 0.17}}, "structure": {"cell": {"a": 3.24, "c": 16.621}, "sites": [["Hf", "1a", 0, 0, 0], ["Hf", "2g", 0, 0, 0.1946], ["Hf", "2g", 0, 0, 0.3884], ["Ti", "1d", 0.5, 0.5, 0.5], ["Ru", "2h", 0.5, 0.5, 0.0971], ["Ru", "2h", 0.5, 0.5, 0.291]], "relaxed_in": "r²SCAN", "starting_structure": "a calculated one from the Alexandria database"}, "ground_state": {"method": "r²SCAN", "program": "our DFT code", "energy_above_hull_meV_per_atom": 18, "magnetic_order": "antiferromagnetic"}, "notes_on_the_results": {"notes": ["Within 1.5 eV of the Fermi level the density of states, per eV and atom and averaged over about 0.1 eV, is highest (1.24) at −1.40 eV. Within 1.5 eV of the Fermi level it is lowest (0.32) at −0.20 eV."]}, "run_times": {"this_property": ["Our DFT code, r²SCAN single point with density of states (20 atoms, 192 k-points, 784-point k-mesh for the density of states, spin-polarised): 93 s on 16 vCPUs (AMD EPYC)."]}}